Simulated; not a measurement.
{"material": "amorphous InGaZnO₄", "defect": "Cl in place of O", "method": "These results are calculated by density functional theory, in the hybrid HSE06 unless a key names another functional. The film is modelled by 6 periodic cells, with no surface, which were chosen from 8 for a low energy and a wide gap. First the learned potential PET-MAD-S 1.6 quenched them from the melt at about 60 K/ps, with springs to keep hot anions from pairing. r²SCAN then aged each by keeping whichever of over 100 local disturbances lowered it, and r²SCAN+rVV10 relaxed it to zero stress. Plain r²SCAN then relaxed its atoms once more. Each site is a random O atom of a cell. The film only relaxes about the defect, and isn't melted or annealed with it, so an impurity that was there during growth may be bonded otherwise. Our plane-wave PAW DFT code relaxed each charge at fixed volume and spin, first in r²SCAN (500 eV) from distorted starts and from the neighbouring charges' structures, and then in HSE06 (450 eV) from the best of those, at the k-point (¼, ¼, ¼), with Γ too for the band edges. Spin–orbit coupling and zero-point motion are left out. Charged cells have Kumagai and Oba's correction, and vertical levels that of Gake et al., both in our own code, with the film's dielectric constants from perturbation theory in r²SCAN, at Γ in one to three of its cells.", "known_error": "In our tests, mostly on vacancies, H and main-group guests in oxides and nitrides, a site's thermodynamic level in HSE06 moved by 0.05 eV in VASP at the same structures (root mean square), by 0.2 in a cell four times as large, and by 0.2 with 60% more starts, which moved a mean of six sites by 0.1. Most hardly moved, and a few by 1 eV or more. Those starts moved HSE06's vertical levels by 0.4 eV, and formation energies in both HSE06 and r²SCAN by 0.2, apart from two sites in Si₃N₄. Where we compared them, HSE06's gaps of such cells lay from about 1.5 eV under measured ones (SiO₂ and AlN) to about 1 over (Nb₂O₅), so whether a level near an edge is in a real film's gap isn't settled.", "check_against_measurements": "In HSE06, eleven vertical levels in amorphous oxides were 0.9 eV from measured absorption, photoemission and detrapping energies (root mean square), which misses our bar of 0.6, though an absorption also has the attraction that these leave out. The error in a change was 1.2 eV, against 2.1 for predicting none. HSE06's thermodynamic levels in two silicate glasses failed against redox potentials in melts: under 80% of pairs were in order, and changes were worse than predicting none. A melt compensates each charge and these cells don't, and the errors follow the defect's charge, by about 1 eV for each unit.", "definitions": "A level is the Fermi level at which two relaxed charges are equal in energy, whatever barrier lies between them. A vertical level keeps the atoms of its first charge, and has no attraction between electron and hole. Each method's edges are its own highest filled and lowest empty levels of the same cell with nothing added. They can be tail states, and they and the film's own traps can lie on the miscoordinated atoms that a fast quench leaves. U is the level at which a charge gains an electron less that at which it loses one. It is given only at sites where every carrier is on or beside the defect, so its mean needn't be the difference of the mean levels. A carrier counts as spread if under about half of it lies in a sphere of 15 atoms' volume. So small a cell can't hold a shallow, hydrogen-like state. A state with no unpaired electron is spin-restricted. Each method has its own state of each charge, which is the lowest that it found, except that one with a spread carrier has to be 0.7 eV lower to count, and one with a carrier trapped elsewhere 0.5 eV. Charges that weren't tried can be lower, as the film itself can trap further carriers. A bond is any contact within 0.45 Å of the covalent radii's sum that no third atom bridges at over 80°. Formation energies have the Fermi level at the method's own valence edge, and exchange atoms with Cl₂ molecules and O₂ molecules. They leave out what the glass itself gained, where undoing the defect shows a gain. An atom's spin or share is that in its Voronoi cell.", "charges_tried": ["+1", "0", "−1"], "site": "4 of 6", "place_angstrom": [9.15, 9.87, 4.26], "bonds_of_the_O_that_was_there_in_r2scan": "Ga at 1.91, Zn at 1.98, Ga at 2.00, In at 2.35 Å", "the_host_cells_atoms_by_number_of_bonds_in_r2scan": {"Ga": {"4": 9, "5": 5, "6": 1}, "In": {"5": 5, "6": 10}, "O": {"3": 24, "4": 36}, "Zn": {"4": 11, "5": 4}}, "structure_before_relaxing_made_from_the_r2scan_host": {"lattice_angstrom": [[10.903, -0.011, -0.027], [-0.012, 10.698, -0.102], [-0.027, -0.1, 10.955]], "positions_angstrom": {"Ga1": [5.69, 5.49, 4.15], "Ga2": [9.83, 1.01, 4.79], "Ga3": [9.52, 4.23, 11.1], "Ga4": [4.11, -0.54, 3.29], "Ga5": [3.78, 9.61, 0.17], "Ga6": [2.34, 6.7, 9.95], "Ga7": [9.78, 8.36, 5.24], "Ga8": [8.16, 7.44, -0.08], "Ga9": [10.02, 4.22, 5.88], "Ga10": [1.46, 1.82, 6.13], "Ga11": [1.55, 4.39, 7.52], "Ga12": [-0.01, 6.71, 0.47], "Ga13": [7.14, 2.9, 5.71], "Ga14": [5.01, 8.21, 5.47], "Ga15": [5.27, 1.11, 8.09], "In16": [8.59, 1.51, 8.51], "In17": [2.72, 9.09, 8.07], "In18": [6.26, 4.55, 12.26], "In19": [7.21, 10.22, 10.59], "In20": [3.75, 6.66, 1.92], "In21": [1.58, 0.93, 1.96], "In22": [7.14, 10.53, 5.3], "In23": [9.68, 1.56, 0.81], "In24": [7.26, 4.57, 8.95], "In25": [11.16, 9.44, 10.3], "In26": [0.88, 8.36, 2.6], "In27": [9.12, 5.59, 3.28], "In28": [4.13, 5.8, 7.1], "In29": [4.2, 4.17, -1.23], "In30": [3.87, 2.98, 3.33], "O31": [9.85, 7.59, 10.16], "O32": [3.21, 2.49, 10.66], "O33": [10.76, 5.06, 7.33], "O34": [8.02, 0.63, 1.49], "O35": [9.54, 3.87, 1.92], "O36": [7.96, 1.67, 4.49], "O37": [6.08, 3.6, 10.45], "O38": [9.01, 0.54, 6.68], "O39": [3.69, 0.23, 8.37], "O40": [5.23, 7.38, 3.78], "O41": [9.3, 10.7, 9.89], "O42": [10.69, 9.85, 1.39], "O43": [1.63, 2.57, 7.81], "O44": [3.7, 7.79, 6.78], "O45": [4.45, 4.93, 2.85], "O46": [3.91, 9.66, 4.97], "O47": [2.21, 10.51, 0.02], "O48": [7.72, 8.63, 1.25], "O49": [5.56, 3.63, 4.93], "O50": [2.52, 4.99, 6.0], "O51": [9.61, 8.48, 7.1], "O52": [2.04, 9.99, 3.12], "O53": [8.32, 4.37, 5.25], "O54": [5.74, 2.71, 2.07], "O55": [2.07, 6.73, 3.03], "O56": [0.3, 5.04, -0.19], "O57": [-0.04, 4.95, 4.36], "O58": [3.71, 8.11, 9.82], "O59": [3.05, 5.4, 11.16], "O60": [10.59, 1.43, 3.07], "O61": [8.25, 6.23, 7.98], "O62": [0.65, 8.06, 4.85], "O63": [8.11, 5.48, 10.88], "O64": [6.79, 0.59, 8.94], "O65": [1.24, 7.59, 8.7], "O66": [5.65, 6.68, 0.85], "O67": [0.68, 2.01, 0.3], "O68": [3.73, 1.06, 2.41], "O69": [1.96, 3.17, 2.44], "O70": [5.79, 6.15, 5.9], "O71": [6.55, 8.85, 6.33], "O72": [7.79, 3.18, 7.49], "O73": [5.41, 5.67, 8.77], "O74": [10.7, 2.55, 5.58], "O75": [2.7, 5.26, 8.66], "O76": [1.02, 10.36, 8.58], "O77": [4.71, 2.93, 8.02], "O78": [8.9, 2.84, 10.13], "O79": [7.13, 5.43, 2.98], "O80": [0.73, 0.15, 5.84], "O81": [7.06, 8.27, 9.62], "O82": [2.93, 2.13, 5.09], "O83": [6.08, 10.27, 3.39], "O84": [8.66, 7.05, 4.75], "O85": [10.09, 7.01, 2.05], "O86": [5.94, 1.32, 6.31], "O87": [4.17, 8.82, 1.79], "O88": [1.47, 7.77, 0.44], "O89": [5.23, 10.69, 0.02], "Zn90": [7.69, 8.19, 7.76], "Zn91": [10.29, 6.86, 8.16], "Zn92": [1.55, 6.1, 4.72], "Zn93": [0.2, 3.35, 3.21], "Zn94": [1.78, 3.77, 0.58], "Zn95": [10.51, 10.23, 7.29], "Zn96": [5.43, 7.18, 9.97], "Zn97": [4.33, 2.7, 6.2], "Zn98": [8.96, 9.74, 2.29], "Zn99": [1.98, 9.57, 5.04], "Zn100": [7.74, 6.07, 6.13], "Zn101": [6.83, 1.35, 2.84], "Zn102": [2.18, 1.23, 9.48], "Zn103": [4.72, 1.74, 0.7], "Zn104": [6.16, 8.3, 2.34], "Cl105": [9.15, 9.87, 4.26]}}, "gap_in_hse06_ev": 2.78, "gap_in_r2scan_ev": 1.63, "levels": [{"charges": "+1/0", "above_valence_edge_in_hse06_ev": null, "below_conduction_edge_in_hse06_ev": null, "notes_on_hse06": ["Here there is no value, as a carrier is spread over the cell at charge 0."]}, {"charges": "0/−1", "above_valence_edge_in_hse06_ev": null, "below_conduction_edge_in_hse06_ev": null, "notes_on_hse06": ["Here there is no value, as a carrier is spread over the cell at charge 0 and −1."]}], "states_in_hse06": [{"charge": "+1", "unpaired_electrons": 0, "lowest_of_the_charges_tried_at_fermi_levels": "throughout the gap", "formation_energy_in_hse06_ev": -0.18, "formation_energy_in_r2scan_ev": 0.66, "correction_included_in_hse06_ev": 0.22, "bonds_of_the_added_Cl": "Zn at 2.27, Ga at 2.42, Ga at 2.53, In at 2.78 Å", "unpaired_electrons_tried_in_either_method": [0], "starts": {"HSE06": 1, "r²SCAN": 7}, "largest_force_ev_per_angstrom": 0.025, "relaxed_positions_of_atoms_that_moved_over_0.15_angstrom": {"Ga2": [9.74, 1.24, 4.88], "Ga7": [10.13, 7.91, 5.57], "Ga13": [7.01, 2.91, 5.62], "Ga15": [5.12, 1.26, 7.94], "In16": [8.39, 1.56, 8.27], "In19": [7.11, 10.25, 10.35], "In22": [6.94, 10.59, 5.26], "In23": [9.74, 1.34, 0.21], "In25": [11.39, 9.25, 10.25], "In26": [0.98, 8.19, 2.75], "O34": [8.06, 0.66, 1.18], "O38": [8.92, 0.48, 6.52], "O41": [9.15, 10.71, 9.43], "O42": [10.66, 10.19, 1.03], "O50": [2.68, 4.89, 6.08], "O51": [9.68, 8.43, 7.24], "O52": [1.9, 9.93, 3.1], "O55": [2.11, 6.52, 3.02], "O60": [10.68, 1.46, 3.32], "O62": [0.92, 7.9, 5.02], "O64": [6.6, 0.73, 8.84], "O72": [7.62, 3.26, 7.42], "O74": [10.61, 2.55, 5.92], "O77": [4.63, 3.07, 7.95], "O78": [8.93, 2.91, 9.94], "O80": [0.78, 0.11, 6.0], "O84": [8.88, 6.81, 4.99], "O85": [10.14, 7.11, 2.17], "O86": [5.86, 1.4, 6.21], "Zn91": [10.25, 6.79, 8.34], "Zn92": [1.68, 5.88, 4.73], "Zn97": [4.06, 3.12, 6.17], "Zn98": [9.01, 9.72, 1.79], "Zn100": [7.68, 5.89, 6.2], "Zn101": [6.95, 1.28, 2.65], "Cl105": [9.23, 9.57, 4.05]}}, {"charge": "0", "unpaired_electrons": 1, "carriers": "some spread over the cell", "bonds_of_the_added_Cl": "Zn at 2.28, Ga at 2.42, Ga at 2.54, In at 2.78 Å", "atoms_with_most_spin": [{"atom": "In17", "spin": 0.05, "from_the_added_atom_angstrom": 5.9, "bonds": "O at 2.06, O at 2.07, O at 2.18, O at 2.26, O at 2.26 Å"}], "unpaired_electrons_tried_in_either_method": [1], "starts": {"HSE06": 3, "r²SCAN": 12}, "largest_force_ev_per_angstrom": 0.03, "relaxed_positions_of_atoms_that_moved_over_0.15_angstrom": {"Ga2": [9.76, 1.23, 4.89], "Ga7": [10.14, 7.91, 5.57], "Ga13": [7.02, 2.91, 5.61], "Ga15": [5.12, 1.26, 7.94], "In16": [8.41, 1.57, 8.26], "In19": [7.11, 10.25, 10.34], "In22": [6.94, 10.59, 5.26], "In23": [9.75, 1.34, 0.21], "In25": [11.38, 9.26, 10.24], "In26": [0.99, 8.2, 2.75], "O33": [10.84, 5.18, 7.27], "O34": [8.06, 0.65, 1.18], "O38": [8.91, 0.47, 6.51], "O41": [9.16, 10.7, 9.43], "O42": [10.67, 10.19, 1.04], "O50": [2.68, 4.88, 6.07], "O51": [9.68, 8.44, 7.25], "O55": [2.12, 6.53, 3.02], "O60": [10.69, 1.46, 3.32], "O62": [0.93, 7.9, 5.02], "O64": [6.61, 0.74, 8.83], "O65": [1.21, 7.66, 8.83], "O72": [7.63, 3.26, 7.4], "O74": [10.61, 2.55, 5.92], "O77": [4.63, 3.07, 7.95], "O78": [8.93, 2.91, 9.94], "O84": [8.89, 6.81, 5.0], "O85": [10.14, 7.11, 2.17], "O86": [5.85, 1.41, 6.21], "Zn91": [10.25, 6.79, 8.35], "Zn92": [1.69, 5.89, 4.73], "Zn95": [10.41, 10.27, 7.39], "Zn97": [4.06, 3.11, 6.16], "Zn98": [9.02, 9.71, 1.79], "Zn100": [7.69, 5.88, 6.2], "Zn101": [6.95, 1.28, 2.65], "Cl105": [9.22, 9.55, 4.05]}}, {"charge": "−1", "unpaired_electrons": 0, "carriers": "some spread over the cell", "bonds_of_the_added_Cl": "Zn at 2.28, Ga at 2.43, Ga at 2.54, In at 2.79 Å", "other_minima": [{"uncorrected_energy_over_this_in_hse06_ev": 0.52, "unpaired_electrons": 2}], "unpaired_electrons_tried_in_either_method": [0, 2], "starts": {"HSE06": 2, "r²SCAN": 19}, "largest_force_ev_per_angstrom": 0.02, "relaxed_positions_of_atoms_that_moved_over_0.15_angstrom": {"Ga2": [9.78, 1.21, 4.9], "Ga7": [10.15, 7.9, 5.59], "Ga13": [7.03, 2.91, 5.61], "Ga15": [5.13, 1.26, 7.95], "In16": [8.43, 1.57, 8.27], "In19": [7.12, 10.25, 10.35], "In22": [6.94, 10.59, 5.27], "In23": [9.75, 1.35, 0.23], "In25": [11.38, 9.27, 10.24], "In26": [0.99, 8.21, 2.75], "O34": [8.06, 0.66, 1.19], "O38": [8.91, 0.46, 6.51], "O41": [9.17, 10.7, 9.45], "O42": [10.69, 10.18, 1.06], "O50": [2.68, 4.87, 6.07], "O51": [9.68, 8.44, 7.26], "O55": [2.13, 6.55, 3.02], "O60": [10.7, 1.46, 3.32], "O62": [0.93, 7.9, 5.02], "O64": [6.63, 0.74, 8.83], "O65": [1.2, 7.66, 8.84], "O72": [7.63, 3.26, 7.4], "O74": [10.61, 2.55, 5.93], "O77": [4.63, 3.08, 7.95], "O78": [8.94, 2.91, 9.94], "O84": [8.9, 6.8, 5.01], "O85": [10.14, 7.11, 2.18], "O86": [5.85, 1.41, 6.21], "Zn91": [10.25, 6.78, 8.36], "Zn92": [1.7, 5.89, 4.73], "Zn95": [10.41, 10.27, 7.4], "Zn97": [4.07, 3.1, 6.16], "Zn98": [9.02, 9.71, 1.79], "Zn100": [7.7, 5.88, 6.21], "Zn101": [6.96, 1.29, 2.66], "Cl105": [9.22, 9.54, 4.05]}}]}